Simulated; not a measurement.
{"formula": "K3ScV2O8", "space_group": "P-3m1", "property": "effective masses", "method": {"name": "r²SCAN without spin–orbit coupling or phonons, as the bare bands' conductivity masses, averaged over each edge's carriers at 300 K", "program": "The DFT code and BoltzTraP2 26.3.1", "known_error": "In our tests against HSE06 with spin–orbit coupling, r²SCAN's mean masses were 8% off for the electrons of 12 semiconductors and 13% off for the holes of nine, which were mostly too light."}, "notes": ["A carrier's mass is the harmonic mean over directions.", "The distance to the next band is the least at one k-point, among the states within 0.1 eV of the edge.", "The remaining notes are on the crystal's structure and ground state.", "In a chromate or an alkali metal's vanadate, the gap in r²SCAN can be too wide, as four were by 15 to 23% in our tests."], "structure": {"cell": {"a": 5.755, "c": 7.422}, "sites": [["K", "1a", 0, 0, 0], ["K", "2d", "1/3", "2/3", 0.317], ["Sc", "1b", 0, 0, 0.5], ["V", "2d", "1/3", "2/3", 0.7502], ["O", "2d", "1/3", "2/3", 0.9718], ["O", "6i", 0.1704, 0.8296, 0.6681]], "relaxed_in": "r²SCAN", "starting_structure": "a measured one from the Crystallography Open Database"}, "values": {"electron_mass_mₑ": 1.6, "electron_masses_by_direction_mₑ": {"in the ab plane": 1.3, "along c": 3.6}, "electron_density_of_states_mass_mₑ": 2.6, "effective_density_of_conduction_states_at_300_K_per_cm3": 1.1e+20, "conduction_bottom_at": "Γ", "distance_to_the_next_conduction_band_eV": 0.0, "hole_mass_mₑ": 2.9, "hole_masses_by_direction_mₑ": {"in the ab plane": 2.8, "along c": 3.1}, "hole_density_of_states_mass_mₑ": 8.6, "effective_density_of_valence_states_at_300_K_per_cm3": 6.3e+20, "valence_top_at": "M", "distance_to_the_next_valence_band_eV": 0.0}, "ground_state": {"method": "r²SCAN", "program": "dft", "energy_above_hull_meV_per_atom": 0, "magnetic_order": "none"}, "notes_on_the_results": {"notes": ["Two bands meet at the conduction bottom."]}, "run_times": {"this_property": ["r²SCAN single point with band energies, 2 runs (14 atoms, 48 k-points): 8 s (bands at 1 k-point) and 12 s (bands at 38 k-points) on 4 vCPUs (AMD EPYC).", "r²SCAN single point with band energies, 4 runs (14 atoms, 48 k-points): from 10 s (bands at 233 k-points) to 17 s (bands at 320 k-points) on 16 vCPUs (AMD EPYC), summing to 53 s.", "BoltzTraP2, band interpolation and Boltzmann transport (14 atoms, 8 bands, 496 irreducible k-points): 7 s on 4 vCPUs (Intel Xeon).", "Together these used 16 vCPU-minutes."]}}